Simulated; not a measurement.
{"formula": "Cu", "space_group": "R-3m", "property": "electric field gradients and quadrupole couplings", "method": {"name": "r²SCAN", "program": "dft", "known_error": "In our tests on 74 crystals, 83 quadrupole couplings of various elements lay typically 10% from the measured ones, and within 25% four times in five, though small ones can be far off."}, "notes": ["The gradients are for atoms at rest. Vzz is the tensor's principal value of largest size. A coupling is the size of eQVzz/h, for the isotope's tabulated quadrupole moment Q (Stone, IAEA, INDC(NDS)-0833, 2021). A site's number counts its element's sites in the structure's order."], "caution": "Some of these results are doubtful; see the notes after them.", "values": {"sites": {"Cu1": {"Vzz_1e21_V_per_m2": 0.02}, "Cu2": {"Vzz_1e21_V_per_m2": -0.06, "asymmetry": 0.0, "Vzz_axis": "along c", "isotope": "63Cu", "quadrupole_coupling_size_MHz": 0.307, "highest_NQR_line_MHz": 0.154}}}, "structure": {"cell": {"a": 2.526, "c": 18.635}, "sites": [["Cu", "3a", 0, 0, 0], ["Cu", "6c", 0, 0, 0.2224]], "relaxed_in": "r²SCAN", "starting_structure": "a calculated one from the Alexandria database"}, "ground_state": {"method": "r²SCAN", "program": "dft", "energy_above_hull_meV_per_atom": 6, "magnetic_order": "none"}, "notes_on_the_results": {"notes": ["At Cu1, a coarser mesh of k-points changes the gradient by 102%.", "At Cu2, a coarser mesh of k-points changes the gradient by 9%.", "By Löwdin's projections, Cu1's d orbitals hold 9.80 electrons, and dxy + dx²−y² − (dxz + dyz)/2 − dz² is 0.00, with z along the axis of Vzz; Cu2's d orbitals hold 9.80 electrons, and dxy + dx²−y² − (dxz + dyz)/2 − dz² is 0.00, with z along the axis of Vzz. These counts move charge from anions to cations, so they compare only between sites with like neighbours, and to about 0.03 electron. A positive imbalance makes Vzz more positive, but uneven p orbitals, which aren't counted, often outweigh it.", "At Cu1 the asymmetry comes out as 0.00, with Vzz along c, and 63Cu's coupling and highest NQR line as 0.118 and 0.059 MHz. Only Vzz is given as a value, and it shows only that the gradient is near zero, since in a metal so small a one may be mostly the k-mesh's noise.", "The remaining notes are on the crystal's structure and ground state.", "Another structure of this formula, a measured one (COD 9013014) in space group Fm-3m, lies 6 meV per atom below the crystal."]}, "run_times": {"this_property": ["r²SCAN single point with electric field gradients (3 atoms, 33,614 k-points): 14 s on 16 vCPUs (AMD EPYC).", "r²SCAN single point with electric field gradients (3 atoms, 12,250 k-points): 24 s on 4 vCPUs (AMD EPYC).", "r²SCAN single point (3 atoms, 8,000 k-points): 23 s on 4 vCPUs (AMD EPYC).", "Together these used 6.9 vCPU-minutes."]}}